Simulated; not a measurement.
{"formula": "FeTiF6", "space_group": "P-1", "property": "lattice thermal conductivity", "of": {"temperature_K": 600}, "method": {"name": "the phonons' Boltzmann equation with three-phonon, four-phonon and isotope scattering but none by spins, and wave-like tunnelling between branches, on forces from r²SCAN+U", "program": "The DFT code, phono3py 4.13 and FourPhonon 1.3, with our own scripts for the force constants", "known_error": "In our tests near 300 K, some in PBEsol, crystals that were too anharmonic for this method or had imaginary modes came out at 0.3 to 4 times the measured value."}, "notes": ["The crystal is taken as perfectly ordered, and any mixing of its elements on one kind of site, as in a solid solution, would usually lower the conductivity, and greatly if their masses differ widely.", "The forces are those of the antiferromagnetic state that was calculated, at 0 K. Heat that the spins carry is left out, and so is their scattering of phonons. That scattering would lower the lattice's part, above all where the spins are disordered. In our test at 300 K, MnF₂, MnO and MnTe, and NiO and Fe₂O₃ with a U, came out at 0.7 to 1.4 times their measured conductivities, but Cr₂O₃ at 3.4 times.", "An element's sites are numbered in the order in which the structure lists them.", "Wavevectors q are in the reciprocal axes of the conventional cell.", "The remaining notes are on the crystal's structure and ground state.", "In our tests on five chlorides and bromides, the gap in r²SCAN with a U was up to 1.5 eV too narrow. We have tested no fluoride, whose gap may be several eV too narrow.", "r²SCAN+U can choose the wrong magnetic order, or give one to a crystal that really has none.", "With a U, an order of the d orbitals can distort a crystal far more than it really does."], "caution": "Some of these results are doubtful; see the notes after them.", "values": {"conductivity_W_per_m_K": null}, "structure": {"cell": {"a": 5.184, "b": 5.191, "c": 5.481, "alpha": 90.61, "beta": 118.04, "gamma": 119.42}, "sites": [["Fe", "1a", 0, 0, 0], ["Ti", "1g", 0, 0.5, 0.5], ["F", "2i", 0.1026, 0.8451, 0.7399], ["F", "2i", 0.1081, 0.7374, 0.267], ["F", "2i", 0.471, 0.6286, 0.7366]], "relaxed_in": "r²SCAN+U (U = 2.5 eV on Fe and 1.4 eV on Ti)", "starting_structure": "a calculated one, made by putting other elements into a structure from the Materials Project or the Crystallography Open Database and relaxing it with the learned potential PET-OMat"}, "ground_state": {"method": "r²SCAN+U", "program": "dft", "energy_above_hull_meV_per_atom": 0, "magnetic_order": "antiferromagnetic"}, "notes_on_the_results": {"notes": ["Those differ slightly, which adds to the error of any difference between the runs, and can by itself fail a check.", "The conductivity isn't settled, since in displacements as large as thermal motion's at 600 K the cubic forces are 30.1% of the harmonic ones, and we trust force constants of the lattice at rest only up to 30%. The fitted force constants give no imaginary phonon.", "Its phonons' widths are on average 11.6% of their frequencies, where we trust this perturbation theory only up to 8%. The solution itself came to 1.74 W/(m K), as a mean over directions. That and the figures below may be far off, and count as no values. In our tests, crystals that were too anharmonic mostly came out at 0.4 to 0.9 times their measured conductivities, but CuI at 4 times. The force constants were fitted to the forces in 86 randomly displaced supercells, with Born charges found by perturbation theory with PBEsol+U, on the crystal as relaxed in that, with a U of 3.5 eV on Fe.", "By direction, the solution came to 1.62 W/(m K) along a, 1.64 along b and 1.89 along c, and its principal values are 1.60, 1.64 and 1.98. The lowest lies 32° from the normal to b and c.", "The heat capacity is 2.92 MJ/(m³ K). In displacements as large as classical thermal motion's, the cubic forces are 30% of the harmonic ones. The strongest bonds set that figure, which says little of a loosely held atom. Over all the modes, most of which carry little heat, the phonons' widths are on average 11.6% of their frequencies. Four-phonon collisions make 31% of the scattering of those that carry the heat.", "Half of the heat is carried by phonons below 69 cm⁻¹, and nine tenths below 513, in a spectrum that reaches 707. Half is carried by free paths of over 2.0 nm, in modes that hold 3.4% of the heat capacity. Half is carried by phonons that are faster than 2.7 km/s, and half by those that live longer than 0.83 ps. These medians follow whichever modes still carry the heat, so more scattering can raise them.", "By frequency, in steps of 100 cm⁻¹ from zero, the shares of the heat are 64, 10, 6, 6, 4 and 7%, with 4% above 600. By branch, counted from the lowest at each wavevector, the first 6 carry 27, 24, 13, 1, 2 and 2%, and the other 18 together 32%.", "These are the 8 modes with the largest shares of the heat on this mesh of 1,331 wavevectors, each with its number of equivalent wavevectors, its frequency, speed and lifetime, and their joint share: branch 2 at q = (1/11, 0, −1/11), ×2, 22 cm⁻¹, 4.4 km/s, 8.0 ps, 1.6%; branch 3 at q = (0, 0, 1/11), ×2, 30 cm⁻¹, 4.4 km/s, 5.9 ps, 1.1%; branch 1 at q = (1/11, 0, −1/11), ×2, 20 cm⁻¹, 3.7 km/s, 6.0 ps, 0.9%; branch 2 at q = (1/11, −1/11, 0), ×2, 21 cm⁻¹, 3.5 km/s, 6.8 ps, 0.8%; branch 3 at q = (1/11, −1/11, 0), ×2, 26 cm⁻¹, 3.8 km/s, 5.4 ps, 0.8%; branch 2 at q = (0, 1/11, 0), ×2, 22 cm⁻¹, 3.6 km/s, 5.7 ps, 0.8%; branch 2 at q = (0, 0, 1/11), ×2, 22 cm⁻¹, 3.7 km/s, 5.6 ps, 0.7%; branch 3 at q = (1/11, 0, −1/11), ×2, 26 cm⁻¹, 4.3 km/s, 3.8 ps, 0.7%. The modes nearest Γ also stand for the longer waves that the mesh misses, so their shares, and those of the lowest frequencies, depend on the mesh. The four-phonon rates are sampled at random, so the lifetime and share of a mode that is scattered mostly that way can be far off.", "It would be 30% higher without four-phonon scattering, the same with one isotope of each element, and 1% lower by relaxation times, which treat every collision as resisting the flow. Tunnelling between modes gives 40% of it, or 0.69 W/(m K), which is left out of the shares of the heat above. Our own correction for the longest sound waves, which phono3py's mesh samples poorly, gives 4% of the conductivity. In grains of 100 nm, whose walls scatter every phonon, it is 1.68 W/(m K), or 97% as much. That includes 0.69 W/(m K) of tunnelling, which was calculated again with the walls' scattering added to the modes' widths. Of the heat in those grains, tunnelling aside, half is carried below 72 cm⁻¹ and nine tenths below 518, and the lowest three branches carry 62%. With tunnelling, the conductivity within such a grain is 1.57 W/(m K) along a, 1.59 along b and 1.82 along c. Tunnelling isn't calculated again for the mean values without four-phonon scattering and with one isotope of each element, but is held at 0.69 W/(m K).", "By the fitted force constants, the lowest optical mode at Γ is 92 cm⁻¹, with 100% of its kinetic energy on F (43% on F1 and 42% on F3); and the lowest mode of the waves that double the cell, at q = (1/2, 0, 0), is 54 cm⁻¹, moving the atoms mostly along c, with 45% of its kinetic energy on F (24% on F2 and 17% on F1), 30% on Fe and 24% on Ti. A mode can be low because its atoms are heavy, so these shares needn't show which atom is held most loosely.", "At 600 K its phonons are strongly damped. Heat then also shifts their frequencies, which is left out, and can change the value by a third or more.", "A separate calculation of its harmonic spectrum, by frozen waves, found no imaginary mode at its own wavevectors.", "The remaining notes are on the crystal's structure and ground state.", "The crystal's relaxation began in space group R-3 with 8 atoms in the primitive cell, and didn't keep that symmetry."]}, "run_times": {"this_property": ["Drawing of randomly displaced supercells: 2 s on 4 vCPUs (AMD EPYC).", "r²SCAN+U single point, 74 runs (spin-polarised): from 37 s (48 atoms, 2×2×2 k-mesh) to 7.3 min (64 atoms, 16 k-points) on 16 vCPUs (AMD EPYC), summing to 3.3 h.", "r²SCAN+U single point, with its SCF unconverged, 7 runs (80 atoms, spin-polarised): from 10 min (2×2×2 k-mesh) to 36 min (18 k-points) on 16 vCPUs (AMD EPYC), summing to 1.8 h.", "r²SCAN+U single point, 7 runs (80 atoms, spin-polarised): from 17 min (2×2×2 k-mesh) to 45 min (18 k-points) on 32 vCPUs, summing to 3.1 h.", "r²SCAN+U single point, 9 runs (spin-polarised): from 14 min (48 atoms, 12 k-points) to 34 min (64 atoms, 2×2×2 k-mesh) on 16 vCPUs (AMD EPYC), summing to 3.7 h.", "PBEsol+U single point, 4 runs (16 atoms, spin-polarised): from 5 s (24 k-points, light settings) to 29 s (60 k-points) on 4 vCPUs (AMD EPYC), summing to 67 s.", "PBEsol+U single point (16 atoms, 196 k-points, spin-polarised): 24 s on 16 vCPUs (AMD EPYC).", "PBEsol+U search for the lowest filling of the orbitals, 2 runs (16 atoms, spin-polarised, light settings): 13 s (12 k-points) and 93 s (18 k-points) on 4 vCPUs (AMD EPYC).", "PBEsol+U relaxation (16 atoms, 60 k-points, spin-polarised, 14 steps): 47 s on 16 vCPUs (AMD EPYC).", "PBEsol+U single point with band energies, 2 runs (16 atoms, 196 k-points, spin-polarised): 20 s (bands at 133 k-points) and 20 s (bands at 21 k-points) on 16 vCPUs (AMD EPYC).", "PBEsol+U DFPT permittivity and Born charges with their ground state (16 atoms, 75 k-points, further k-points of its own for the field's response, spin-polarised): 3.0 min on 16 vCPUs (AMD EPYC).", "phono3py and FourPhonon, phonon Boltzmann transport with three-phonon scattering and randomly sampled four-phonon processes, after a fit of force constants to given forces (8 atoms, 1,331 three-phonon q-points): 12 min on 16 vCPUs (Intel Xeon).", "Together these used 244 vCPU-hours."]}}